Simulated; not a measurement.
{"formula": "Cs2Rb2HgP2", "space_group": "R-3m", "property": "spin–orbit splittings at the band edges", "method": {"name": "r²SCAN with spin–orbit coupling", "program": "dft", "known_error": "In our tests on 11 semiconductors with no atom heavier than tellurium, r²SCAN's split-off energies were typically 5% under the measured ones (in Carrier and Wei, arXiv:cond-mat/0403409), while its gaps are usually too narrow, and its spin splittings have had only one test against measurement (Sakano et al., arXiv:1205.3005)."}, "notes": ["The bands, and so the gap, were made self-consistent with spin–orbit coupling, with no atom moved.", "The crystal has an inversion, which with time reversal keeps every level twofold, so no band's spins are split.", "Coordinates of k are in the reciprocal axes of the conventional cell.", "The remaining notes are on the crystal's structure and ground state.", "Without spin–orbit coupling, a narrow gap in r²SCAN+rVV10 of a compound of Sb, Te, Hg or Tl can be too wide as well as too narrow."], "structure": {"cell": {"a": 6.069, "c": 27.254}, "sites": [["Cs", "6c", 0, 0, 0.3838], ["Rb", "6c", 0, 0, 0.2087], ["Hg", "3a", 0, 0, 0], ["P", "6c", 0, 0, 0.0878]], "relaxed_in": "r²SCAN+rVV10", "starting_structure": "a calculated one from the Open Quantum Materials Database"}, "values": {"r²SCAN_gap_without_the_coupling_eV": 1.16, "r²SCAN_gap_with_the_coupling_eV": 1.17, "valence_top_at": "zone-boundary point k = (0.5, 0, 0.5)", "conduction_bottom_at": "Γ", "valence_spin_splitting_meV": 0, "valence_spin_splitting_coefficient_α_eV_Å": 0, "conduction_spin_splitting_meV": 0, "conduction_spin_splitting_coefficient_α_eV_Å": 0}, "ground_state": {"method": "r²SCAN+rVV10", "program": "dft", "energy_above_hull_meV_per_atom": 10, "magnetic_order": "none"}, "notes_on_the_results": {"notes": ["Without the coupling, neither edge is a threefold level that lies clear of the other bands, so no split-off energy is given."]}, "run_times": {"this_property": ["r²SCAN single point, 2 runs (7 atoms): 8 s (32 k-points) and 11 s (196 k-points) on 4 vCPUs (Intel Xeon).", "r²SCAN single point with band energies, 2 runs (7 atoms, 32 k-points): 8 s (bands at 19 k-points) and 22 s (bands at 40 k-points) on 4 vCPUs (Intel Xeon).", "r²SCAN+SOC single point with band energies (7 atoms, 32 k-points, with a search for the band edges over many further k-points): 11 s on 16 vCPUs (Intel Xeon).", "Together these used 6.2 vCPU-minutes."]}}